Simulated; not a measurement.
{"formula": "SiP2O7", "space_group": "Pa-3", "property": "the optical frequencies, with the atoms that move in each", "method": {"name": "lattice dynamics at Γ, starting from the crystal as relaxed in revPBE", "program": "our DFT code", "run_in": "revPBE", "as_run": ["Our DFT code calculated the vibrations at Γ by perturbation theory in revPBE, for the relaxed crystal."], "in_general": "The harmonic frequencies at the zone centre of the primitive cell are calculated in the ground state's own method and magnetic order, for a metal or an insulator. They leave out the longitudinal shift, anharmonicity and the rest of the zone, so they can't show that a crystal is stable. Against 15 or more crystals' measurements, r²SCAN's and HSE06's highest frequency was typically 2 or 3% off, more if soft. Our DFT code gives the force constants, or VASP the forces on displaced atoms, from which our own scripts take them. The scripts impose the crystal's symmetry and the acoustic sum rule, and find the modes.", "caveats": ["This is the small average cell, with straight P–O–P links. The real cubic crystal has a cell 27 times as large, in which most are bent."]}, "notes": ["Our DFT code calculated the vibrations at Γ by perturbation theory in revPBE, for the relaxed crystal."], "structure": {"cell": {"a": 7.784}, "sites": [["Si", "4a", 0, 0, 0], ["P", "8c", 0.3811, 0.3811, 0.3811], ["O", "4b", 0.5, 0.5, 0.5], ["O", "24d", 0.0609, 0.6955, 0.3989]], "relaxed_in": "revPBE", "starting_structure": "a calculated one from the Materials Project"}, "values": {"lowest_optical_vibration_at_Γ_in_cm⁻¹": 88, "highest_vibration_at_Γ_without_the_longitudinal_shift_in_cm⁻¹": 1291}, "notes_on_the_results": {"notes": ["Optical vibrations at Γ in cm⁻¹, each with the element that has the largest share of its kinetic energy: 88 (×2, 86% O), 97 (×3, 99% O), 107 (×3, 86% O), 113 (74% O), 126 (×3, 92% O), 180 (71% O), 194 (×3, 72% O), 213 (×3, 94% O), 226 (×2, 86% O), 236 (×2, 64% O), 236 (92% O), 251 (×3, 80% O), 258 (×3, 90% O), 309 (×3, 57% O), 341 (×3, 85% O), 346 (×3, 48% O), 358 (×3, 88% O), 359 (97% O), 367 (×2, 60% O), 370 (×2, 93% O), 380 (×3, 88% O), 404 (×3, 53% O), 405 (48% O), 406 (×3, 87% O), 409 (×2, 90% O), 413 (×3, 68% O), 413 (×3, 83% O), 518 (×2, 59% O), 532 (×3, 68% O), 545 (×3, 51% O), 571 (50% Si), 588 (×3, 48% Si), 607 (×3, 39% Si), 616 (×2, 38% Si), 633 (×3, 43% O), 672 (80% P), 688 (×3, 73% P), 988 (82% O), 988 (×3, 80% O), 1071 (×2, 62% O), 1074 (×3, 61% O), 1126 (×3, 87% O), 1131 (×3, 72% O), 1135 (×3, 87% O), 1136 (96% O), 1137 (×2, 63% O), 1147 (×3, 65% O), 1186 (91% O), 1291 (×3, 69% O). In a polar crystal these are the transverse frequencies.", "Each element's frequency in cm⁻¹, if one of its atoms moved in every primitive cell, all in step, with the other atoms held, as a root mean square over sites and directions: Si 490, P 733 and O 639. The root mean square of all the frequencies at Γ, with the three acoustic ones as zero, is 646 cm⁻¹."]}, "run_times": {"this_calculation": ["Our DFT code, revPBE DFPT Γ-point phonons with their ground state (40 atoms, 3×3×3 k-mesh): 25 s on 16 vCPUs (AMD EPYC)."]}}